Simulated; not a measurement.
{"formula": "CuGe2P3", "space_group": "Cc", "property": "effective masses", "method": {"name": "r²SCAN without spin–orbit coupling or phonons, as the bare bands' conductivity masses, averaged over each edge's carriers at 300 K", "program": "The DFT code and BoltzTraP2 26.3.1"}, "notes": ["A carrier's mass is the harmonic mean over directions.", "The distance to the next band is the least at one k-point, among the states within 0.1 eV of the edge.", "Coordinates of k are in the reciprocal axes of the conventional cell."], "caution": "Some of these results are doubtful; see the notes after them.", "structure": {"cell": {"a": 6.535, "b": 11.349, "c": 6.549, "beta": 109.19}, "sites": [["Cu", "4a", 0, 0.0843, 0], ["Ge", "4a", 0.0035, 0.2477, 0.4945], ["Ge", "4a", 0.4823, 0.0823, 0.4929], ["P", "4a", 0.1102, 0.078, 0.3637], ["P", "4a", 0.1194, 0.2469, 0.8781], ["P", "4a", 0.1353, 0.4179, 0.3748]], "relaxed_in": "r²SCAN", "starting_structure": "a calculated one from the Alexandria database"}, "values": {"electron_mass_mₑ": 0.21, "electron_masses_by_direction_mₑ": {"at 34° from the normal to the bc plane": 0.14, "along b": 0.26, "at 34° from c": 0.27}, "electron_density_of_states_mass_mₑ": 0.32, "effective_density_of_conduction_states_at_300_K_per_cm3": 4.6e+18, "conduction_bottom_at": "near k = (0.33, 1, −0.32)", "distance_to_the_next_conduction_band_eV": 0.45, "hole_mass_mₑ": 0.25, "hole_masses_by_direction_mₑ": {"at 3° from the normal to the ab plane": 0.096, "along b": 1.0, "at 3° from a": 1.2}, "hole_density_of_states_mass_mₑ": 0.51, "effective_density_of_valence_states_at_300_K_per_cm3": 9e+18, "valence_top_at": "Γ", "distance_to_the_next_valence_band_eV": 0.18}, "measured": ["Measured on CuGe2P3 (F-43m): hole mass 0.56 m_e (optical effective mass, p-type, Hall and infrared reflectivity)."], "ground_state": {"method": "r²SCAN", "program": "dft", "energy_above_hull_meV_per_atom": 0, "magnetic_order": "none"}, "notes_on_the_results": {"notes": ["The gap of these bands, 0.18 eV, is well under HSE06's with spin–orbit coupling, 0.64, so a light band's mass is probably too light.", "The remaining notes are on the crystal's structure and ground state.", "In r²SCAN, a gap as narrow as this crystal's is often half the real one, or less."], "on_the_method": {"known_error": "These bands' gap is far from HSE06's, which our tests don't cover, and a light band's mass can then be off by a factor of two or more."}}, "run_times": {"this_property": ["r²SCAN single point with band energies, 5 runs (12 atoms, 96 k-points): from 15 s (bands at 88 k-points) to 44 s (bands at 320 k-points) on 16 vCPUs, summing to 2.5 min.", "BoltzTraP2, band interpolation and Boltzmann transport (12 atoms, 5 bands, 588 irreducible k-points): 9 s on 4 vCPUs (AMD EPYC).", "Together these used 41 vCPU-minutes."]}}